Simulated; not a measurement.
{"formula": "RhAl8", "space_group": "I4/mmm", "property": "optical response and colour of a metal", "method": {"name": "r²SCAN", "program": "dft", "known_error": "In our tests on 21 metals, its reflectance near 633 nm missed the measured one by 4 percentage points in the median, but by 19 to 28 in copper, TiN and AuAl₂, and in an earlier test by 38 in VN."}, "notes": ["The spectrum is that of independent particles, without local fields or spin–orbit coupling. The free electrons' damping isn't calculated, but taken as 0.1 eV. The transitions between bands are smeared by 0.1 eV, and their lifetimes, which would smooth peaks and dips, are left out.", "A reflectance is a flat surface's at normal incidence, and the colour is that of its mirror reflection in daylight. They and ε are means over polarisations. The film is free-standing and has that mean ε, and the sunlight is AM1.5G. The sphere is far smaller than the wavelength, and a value for a range is a mean over photon energy.", "The lowest plasmon is taken as the first energy at which ε₁ rises through zero with an ε₂ under 2, or under 5 if that zero is sharp. The strongest peak of energy loss can lie far higher. Over 8 eV ε₁ often grazes zero, so the plasmon can be many eV wide, and another zero could have counted. Its energy hasn't been tested against measurement."], "structure": {"cell": {"a": 8.376, "c": 3.919}, "sites": [["Rh", "2a", 0, 0, 0], ["Al", "8h", 0.3393, 0.3393, 0], ["Al", "8i", 0.3263, 0, 0]], "relaxed_in": "r²SCAN", "starting_structure": "a calculated one from the Alexandria database"}, "values": {"unscreened_plasma_energy_of_free_electrons_eV": 7.31, "least_unscreened_plasma_energy_over_polarisations_eV": 6.65, "polarisation_of_plasmon_and_onset": "along c", "lowest_plasmon_eV": 16.86, "interband_onset_eV": null, "reflectance_percent": {"450 nm": 73, "550 nm": 73, "633 nm": 76, "650 nm": 76}, "permittivity_at_633_nm": {"ε1": -24, "ε2": 30}, "interband_ε2": {"0.5 eV": 189, "0.75 eV": 89, "1 eV": 50, "1.25 eV": 35, "1.5 eV": 34, "2 eV": 28, "3 eV": 17, "5 eV": 5.9}, "plasmonic_quality_−ε1/ε2_at_633_nm": 0.79, "colour_CIELAB": {"L*": 89, "a*": 2, "b*": 1, "C*": 2}, "sunlight_absorbed_by_an_opaque_piece_percent": 22, "daylight_through_a_10_nm_film_percent": 14, "width_of_hyperbolic_range_eV": 0.0, "absorption_of_a_small_sphere_in_water_um2_per_um3": {"400 to 700 nm": 8.7, "700 to 1350 nm": 2.2}, "mean_interband_ε2_from_800_to_2500_nm": 69}, "ground_state": {"method": "r²SCAN", "program": "dft", "energy_above_hull_meV_per_atom": 89, "magnetic_order": "none"}, "notes_on_the_results": {"notes": ["The free electrons' plasma energy is 7.31 eV (6.7 across c and 8.5 along c). The plasmon is given for light polarised along c, where the crystal conducts best. With the transitions between bands, the lowest plasmon lies at 16.86 eV, where that polarisation's ε₁ rises through zero and ε₂, with the free electrons' part, is 0.23.", "For light polarised along c, the ε₂ of the transitions between bands is already over 1 at 0.3 eV, the lowest energy that is looked at, so no onset is given. A clear window, in which it stays under 1 just above the plasmon, is looked for only where the plasmon lies under 5 eV.", "At 633 nm, depending on the polarisation, it reflects 75% across c and 77% along c, a contrast of 3 points by the unrounded values.", "The absorption of a small sphere of it in water has no strong, clear peak between 0.5 and 5 eV, but rises to 55 μm² per μm³ by 5 eV. The sphere's plasmon needs ε₁ near −3.5 and a small ε₂."]}, "run_times": {"this_property": ["r²SCAN single point with independent-particle optics (9 atoms, 648 k-points, 70 bands, k·p interpolation between the k-points): 79 s on 4 vCPUs (Intel Xeon)."]}}